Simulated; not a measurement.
{"formula": "RaSrMnAmO6", "space_group": "F-43m", "property": "band gap", "method": {"name": "HSE06, without phonons or spin–orbit coupling", "program": "our DFT code", "known_error": "We have no test on such magnets, and in our tests on four magnetic dioxides of actinides HSE06 missed the measured gap by 0.3 eV on average."}, "notes": ["Whether the gap is direct is judged in the zone of the magnetic cell, which is twice as large as the crystal's primitive cell and folds its bands.", "With americium this gap may depend on the code: in our one test, of its diiodide, VASP's was 0.4 eV narrower than our DFT code's.", "HSE06 can hold up moments and open a false gap in a compound that is really a metal, as many with one d electron or a mixed valence are.", "Spin–orbit coupling, which is left out, splits a partly filled f shell, and may change this gap markedly.", "The remaining notes are on the crystal's structure and ground state.", "Nearly all the compounds of Am and Ra from which the hull is built are copies of like elements' compounds, so a missing competing phase is likelier than usual.", "A partly filled 5f shell has several states in r²SCAN, and a calculation can end in one that is up to 0.1 eV per atom above the lowest, with another gap and another ranking of the magnetic orders. In our tests against measurement, r²SCAN bound trivalent americium too weakly, by about 0.8 eV for each Am atom, and tetravalent by 0.4. So it can make americium divalent where it really isn't.", "The ground state's moments on americium are the spins alone, without the orbital moments that spin–orbit coupling brings. In trivalent americium, the usual kind, the orbital moment cancels the spin, so americium may really have no moment.", "r²SCAN puts the filled 5f levels of americium too high and the empty ones too low, so the real gap may be much wider than r²SCAN's, as it was by 1.5 to 2 eV in our tests of three dioxides.", "r²SCAN+U can choose the wrong magnetic order, or give one to a crystal that really has none."], "caution": "The crystal's structure or ground state is in some doubt; see the notes after the results.", "structure": {"cell": {"a": 8.242}, "sites": [["Ra", "4a", 0, 0, 0], ["Sr", "4b", 0.5, 0.5, 0.5], ["Mn", "4c", 0.25, 0.25, 0.25], ["Am", "4d", 0.75, 0.75, 0.75], ["O", "24g", 0.0157, 0.25, 0.25]], "relaxed_in": "r²SCAN+U (U = 1.7 eV on Mn)", "starting_structure": "a guess, made by putting other elements into another crystal's structure, with its cell estimated from like compounds, by learned potentials and a fit to DFT's volumes"}, "values": {"band_gap_eV": 2.11, "gap_type": "indirect", "least_direct_gap_eV": 2.22, "band_gap_with_spin_orbit_eV": null, "sizes_of_the_largest_moments_within_atomic_spheres_μB": {"Am": 4.51, "Mn": 2.73}}, "ground_state": {"method": "r²SCAN+U", "program": "our DFT code", "energy_above_hull_meV_per_atom": 75, "band_gap_eV": 0.54, "band_gap_with_spin_orbit_eV": 0.46, "magnetic_order": "antiferromagnetic"}, "notes_on_the_results": {"notes": ["HSE06 with spin–orbit coupling isn't set up here for magnets. The change that the coupling makes in r²SCAN+U would leave a gap of 2.03 eV, but what it does to this partly filled shell there needn't hold in HSE06.", "The remaining notes are on the crystal's structure and ground state.", "Another structure of this formula, one built by analogy with a form of BaSrNdMnO₆, in space group C2/c, lies 6 meV per atom below the crystal.", "In its magnetic order, a distortion strains the crystal by up to 1.0% and shifts atoms by up to 0.01 Å, which is averaged out in the structure that is given."]}, "run_times": {"this_property": ["Our DFT code, HSE06 single point with band energies, 2 runs (20 atoms, 32 k-points, bands at 2 k-points, spin-polarised): 3.4 min each on 32 vCPUs (Intel Xeon).", "Our DFT code, PBEsol+U single point, 3 runs (20 atoms, 8 k-points, spin-polarised): 17 to 78 s each on 4 vCPUs, summing to 1.9 min.", "Our DFT code, PBEsol+U search for the lowest filling of the orbitals (20 atoms, 8 k-points, spin-polarised, light settings): 2.3 min on 4 vCPUs (Intel Xeon).", "Together these used 3.9 vCPU-hours."]}}